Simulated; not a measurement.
{"property": "core-level binding energies and their shifts (XPS)", "molecule": "SiBr4", "molecule_name": "silicon tetrabromide", "structure_from": "One conformer of a single free molecule, which r²SCAN+rVV10 in our DFT code relaxed from the learned potential OrbMol's. Some such vapours are largely dimers, and some of these compounds may never have been made.", "series": ["Core levels of the compounds SiX4, as free molecules, changing the ligands", "Core levels of the compounds MBr4, as free molecules, changing the central atom M"], "definition": "A binding energy is the energy that takes one electron out of that atom's core shell, with the other electrons relaxed and the nuclei held, as in the main line of an X-ray photoelectron spectrum (XPS). It counts from the vacuum level. A shift is this line less the other, so that a positive one is a higher binding energy. Its initial-state part is the change in the depth of the shell's Kohn–Sham level without a hole, and its final-state part is the rest, which is negative where the hole is better screened. Satellites, multiplets and vibrations are left out.", "method": "Plane-wave PAW DFT in VASP 6.6.1, in r²SCAN, HSE06, RPBE and PBEsol, all on that one structure, with a cutoff of 450 eV, real-space projectors, Gaussian smearing of 0.05 eV and a cube 14 Å wide, with the Coulomb kernel cut off. The PAW files are Si_GW and Br_GW. Each energy is the difference of two self-consistent total energies, with and without the hole (ΔSCF). The hole is spherical and has no spin, and the rest of the core is frozen. The runs have no spin. The electron leaves the molecule. With a hole the bands' fillings are held, with few or no empty bands, so VASP's warnings of too few bands and of their order are expected. The energy is minimised until a step gains under 3 meV, or for at most 40 steps (twice, if those still gain over 30), in PBEsol from the ground state's orbitals, and then in each other functional from the last one's. That aims at the state which grows out of the ground state, though where the hole pulls an empty level down, electrons can drift into it. Charges are Bader's, from critic2, and count the hole's own. They're only a rough guide to a shift, since a hole makes its atom's basin swell, and the border between two atoms of one element moves easily.", "scale": "The calculation gives only differences, so each functional is made to match one measured line of each element, which no shift depends on: Si 2p3/2 at 107.1 eV in SiH4 gas (our estimate from the 107.3 eV that Ozaki et al., 2016 give for Si 2p, which we take for the doublet's centre); Br 3d5/2 at 77.36 eV in HBr gas (as given by Beach, 1985).", "known_errors": "Our lab check was on free molecules. r²SCAN missed 90 measured shifts between two gases or two atoms of one by 0.14 eV on average, or 7% of their mean size (HSE06 by 0.16 eV, RPBE by 0.21 eV and PBEsol by 0.17 eV), and by 0.8 at most, and had the right sign in 86 of the 86 of 0.2 eV or more. That met our own marks. On the molecules by which we chose the PAW files, r²SCAN's shifts differed on average from those of all-electron PySCF, whose whole core relaxes, by 0.18 eV for Si (7%; 6 molecules; 0.11 eV in the final-state part alone) and 0.08 eV for Br (3%; 4 molecules; 0.01 eV in the final-state part alone). A line also depends on its structure: bonds 0.02 Å shorter moved one molecule's Hf 4f by 0.22 eV.", "second_code": "PySCF repeated the shifts on the same structures, also with a spherical hole that has no spin, but always in the line's own shell, and with the whole core relaxed. Its r²SCAN has all electrons, scalar relativity (X2C), and Dyall's triple-zeta basis, with its core functions on the hole's atom. That missed 84 of our check's measured shifts by 0.14 eV on average, or 7%, where VASP's r²SCAN missed them by 0.13.", "lines": [{"line": "Si 2p3/2", "atom": "Si1", "which_is": "Si bonded to 4 Br", "atoms_like_it_with_itself": 1, "bond_lengths_ang": {"Br": [2.19, 2.19, 2.19, 2.19]}, "binding_energy_eV": {"r²SCAN": 109.65, "HSE06": 109.74, "RPBE": 109.33, "PBEsol": 109.48}, "shifts": [{"from": "free SiH4's Si bonded to 4 H", "eV": {"r²SCAN": 2.55, "HSE06": 2.64, "RPBE": 2.23, "PBEsol": 2.38}, "initial-state_part_in_r²SCAN_eV": 3.71, "final-state_part_in_r²SCAN_eV": -1.16}], "that_shift_in_PySCF": {"eV": {"r²SCAN": 2.33}}, "in_r²SCAN": {"bader_charge_without_and_with_the_hole_e": [2.6, 1.34]}}, {"line": "Br 3d5/2", "atom": "Br2", "which_is": "Br bonded to Si", "atoms_like_it_with_itself": 4, "bond_lengths_ang": {"Si": [2.19]}, "binding_energy_eV": {"r²SCAN": 76.54, "HSE06": 76.55, "RPBE": 76.44, "PBEsol": 76.52}, "shifts": [{"from": "free HBr's Br bonded to H", "eV": {"r²SCAN": -0.82, "HSE06": -0.81, "RPBE": -0.92, "PBEsol": -0.84}, "initial-state_part_in_r²SCAN_eV": 0.29, "final-state_part_in_r²SCAN_eV": -1.11}], "that_shift_in_PySCF": {"eV": {"r²SCAN": -0.77}}, "in_r²SCAN": {"bader_charge_without_and_with_the_hole_e": [-0.65, 0.08]}}], "agreement_of_the_functionals": {"shifts_whose_sign_they_agree_on": 2, "shifts_whose_sign_they_disagree_on": 0, "their_mean_span": "0.26 eV, or 15% of the shifts' mean size"}, "structure": {"about": "In Å. The atoms with lines are numbered.", "atoms": ["Si1 0.00 0.00 0.00", "Br2 1.91 0.01 -1.08", "Br -1.53 -0.96 -1.24", "Br -0.60 2.06 0.44", "Br 0.23 -1.11 1.88"]}, "run_times": ["a molecule's ground state and core hole in PySCF, in r²SCAN, 2 runs (5 atoms): 61 to 71 s each on 16 vCPUs (Intel Xeon)."]}